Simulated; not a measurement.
{"formula": "CrMo2Te6", "space_group": "C2/m", "property": "relaxed structure and formation energy", "method": {"name": "r²SCAN+rVV10", "program": "dft", "known_error": "On layered crystals in our tests, it missed measured formation enthalpies by 0.08 eV per atom and volumes by 1.9% on average. Its competing phases and elements may have used any of our builds. Put on one zero, their energies agreed within 0.13 meV per atom in nine of ten, but about one magnetic run in fifty ended in another state."}, "notes": ["A learned potential took the relaxation's first steps, and DFT finished it. No distortion of lower symmetry was looked for, except any that an order of spins or orbitals brings, so the crystal may be unstable against one.", "The values with spin–orbit coupling rest on a further run, with no atom moved and the spins started along c. All the others leave it out.", "The hull is built from a list of measured and predicted phases of these elements, in the same method. Most of those were relaxed by a learned potential and then loosely by DFT, which in a few left the potential's cell as it was.", "In our tests the cohesive energies of 22 transition metals missed by 0.4 eV per atom on average, and a compound carries its elements' errors in proportion.", "The states at the Fermi level are averaged over about 0.1 eV.", "A label such as Te1 counts that element's sites, in the structure's order.", "The formation energy is relative to antiferromagnetic bcc Cr, bcc Mo and trigonal Te.", "r²SCAN+rVV10 can give a metal moments that are too large, or that the real one lacks, and can choose the wrong order."], "structure": {"cell": {"a": 14.702, "b": 3.544, "c": 9.223, "beta": 106.63}, "sites": [["Cr", "2a", 0, 0, 0], ["Mo", "4i", 0.3024, 0, 0.6213], ["Te", "4i", 0.0439, 0, 0.3048], ["Te", "4i", 0.3277, 0, 0.3434], ["Te", "4i", 0.3553, 0, 0.9452]], "relaxed_in": "r²SCAN+rVV10", "before_relaxation": {"source": "a calculated one from the Alexandria database", "space_group": "C2/m", "cell": {"a": 14.867, "b": 3.569, "c": 9.364, "beta": 107.39}, "sites": [["Cr", "2a", 0, 0, 0], ["Mo", "4i", 0.3022, 0, 0.6211], ["Te", "4i", 0.0443, 0, 0.3022], ["Te", "4i", 0.3277, 0, 0.346], ["Te", "4i", 0.357, 0, 0.942]]}}, "values": {"formation_energy_eV_per_atom": -0.295, "energy_above_hull_meV_per_atom": 37, "cohesive_energy_eV_per_atom": 3.71, "band_gap_eV": 0.0, "states_at_fermi_level_per_eV_per_atom": 0.31, "unenhanced_sommerfeld_coefficient_mJ_per_K2_per_mol_of_atoms": 0.73, "density_g_per_cm3": 7.28, "volume_Å3_per_atom": 25.58, "magnetic_order": "antiferromagnetic", "kind_of_order_is_decided_in_this_method": true, "net_moment_μB_per_formula_unit": 0.0, "formation_energy_with_spin_orbit_eV_per_atom": -0.292, "band_gap_with_spin_orbit_eV": 0.0, "states_at_fermi_level_with_spin_orbit_per_eV_per_atom": 0.32, "dimensions_of_bonding": 2, "is_polar": false, "nearest_neighbours_Å": {"Mo–Te": 2.69, "Cr–Te": 2.7}, "neighbours": {"Cr": "6 Te at 2.70 Å [CrTe₆ octahedron, angles 82 to 98°]", "Mo": "6 Te (3 at 2.69, 2 at 2.80 and 1 at 2.86 Å) and 2 Mo at 2.92 Å [MoTe₆ octahedron, angles 78 to 114°]", "Te1": "1 Cr at 2.70 Å and 2 Mo at 2.80 Å", "Te2": "3 Mo at 2.69 Å", "Te3": "2 Cr at 2.70 Å and 1 Mo at 2.86 Å"}, "shortest_distances_of_other_pairs_Å": {"Cr–Cr": 3.54}, "lowest_mixture_of_other_formulas": [{"formula": "MoTe2", "space_group": "P6_3/mmc", "share_of_atoms": 0.667, "formation_energy_eV_per_atom": -0.306, "structure_is_from": "the Materials Project"}, {"formula": "Cr5Te8", "space_group": "C2/m", "share_of_atoms": 0.289, "formation_energy_eV_per_atom": -0.442, "structure_is_from": "the Materials Project"}, {"formula": "Te", "share_of_atoms": 0.044}], "energy_above_that_mixture_meV_per_atom": 37}, "notes_on_the_results": {"notes": ["Through its 6 Te, Cr shares edges with 2 Cr and 4 Mo. Through its 6 Te, Mo shares edges with 2 Cr and 4 Mo.", "The strongest bonds, judged by their lengths, form layers, and the shortest contact between those is Te–Te at 3.75 Å.", "Another structure of this formula, one built by analogy in space group R3m, lies 16 meV per atom above the crystal."]}, "run_times": {"relaxation_and_ground_state": ["The learned potential PET-OMat, first guess at the structure, which DFT may not use (9 atoms): 8 s on 4 vCPUs (AMD EPYC).", "r²SCAN+rVV10 single point, 2 runs (9 atoms): 14 s (144 k-points, light settings) and 17 s (60 k-points, spin-polarised) on 4 vCPUs (AMD EPYC).", "r²SCAN+rVV10 single point, 14 runs (spin-polarised, light settings): from 8 s (9 atoms, 144 k-points) to 56 s (36 atoms, 40 k-points) on 16 vCPUs (AMD EPYC), summing to 5.2 min.", "r²SCAN+rVV10 relaxation, 5 runs (spin-polarised): from 32 s (9 atoms, 180 k-points, 7 steps) to 1.8 min (18 atoms, 245 k-points, 4 steps) on 16 vCPUs (AMD EPYC), summing to 4.2 min.", "r²SCAN+rVV10 single point with band energies (18 atoms, 245 k-points, bands at 274 k-points, spin-polarised): 2.1 min on 16 vCPUs (AMD EPYC).", "r²SCAN+rVV10 single point with density of states (18 atoms, 48 k-points, 384-point k-mesh for the density of states, spin-polarised): 43 s on 16 vCPUs (AMD EPYC).", "r²SCAN+rVV10+SOC single point with density of states (18 atoms, 48 k-points, 384-point k-mesh for the density of states): 3.3 min on 16 vCPUs (AMD EPYC).", "Together these used 4.2 vCPU-hours."]}}